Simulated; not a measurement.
{"property": "adsorption energy", "adsorbate": "Si(OEt)4", "adsorbate_name": "tetraethoxysilane", "adsorbate_formula": "C8H20O4Si", "surface": "a free sheet of graphene", "series": ["Adsorption of the compounds SiX4 on a free sheet of graphene, changing the ligands", "Adsorption of Si(OEt)4 on layered materials, changing the material"], "definition": "The energy of the slab with one adsorbate, less those of the relaxed clean slab and the free adsorbate, so that a negative one means binding. It has no zero-point, thermal or spin–orbit term.", "method": "Plane-wave PAW DFT, with a dipole correction and Gaussian smearing of 0.2 eV, extrapolated to none. r²SCAN+rVV10 relaxed the slabs at a cutoff of 570 eV with a shifted 3×3 mesh. rev-vdW-DF2 and RPBE-D3 are self-consistent single points on those structures, at 510 eV. D3 is the dftd3 library's, with zero damping for RPBE. The free adsorbate is in a box, at Γ with 0.01 eV of smearing, relaxed from a conformer that the learned potential OrbMol chose. The DFT code's cutoffs are the middle of a smooth edge, and its single points have its search for lower electronic states. The slab's runs have no spin.", "slab": "The sheet has the bulk crystal's lattice, and one atom is held so that it can't drift. Its cell has 50 C, and one adsorbate on one side, which is 0.77 per nm².", "search": "The learned potential PET-MAD with D3 and another learned potential proposed poses from 240 starts and 48 further moves. DFT took a few steps in 10 trials, and went on to relax 4. The search was for the whole molecule, and didn't look for its reactions, whose products may lie much lower. Starts were put in contact, so a barrier may lie between the gas and a structure here.", "known_errors": "Against 9 measured energies of hydrocarbons, N₂ and CO on graphite or graphene, r²SCAN+rVV10 passed our check. It missed them by 0.01 eV on average (3% of their mean), and changes between like cases by 0.02 eV (7%). The other methods' errors in the energies were 6% in rev-vdW-DF2 and 6% in RPBE-D3. None of those adsorbates had Si, so this case counts as unchecked. In 76 adsorptions of molecules on silicon and, less often, its oxide and nitride, mostly weak ones, the mean differences from our values corrected to CCSD(T) were 8% (0.05 eV) for r²SCAN+rVV10, 10% for rev-vdW-DF2, 12% for ωB97M-V, 15% for RPBE-D3 and 17% for HSE06-D3. In 70 random cases, two searches that were at least as thorough as this one differed by over 0.05 eV in five (by up to 1.2 eV, or about 50%), and in a sixth only one of them found a minimum with the molecule whole. So a lower structure is missed in a few per cent or more. In 25 cases, 1.3 to 2 times the area moved the energy by 0.02 eV on average (1%), and 0.19 at most. In 27 cases on nine crystalline faces, a slab half as thick again moved it by 0.01 eV on average (1%) and 0.08 at most, but on rutile TiO₂(110) the thickness moved it by up to 0.3 eV (12%).", "adsorption_energy_eV": {"r²SCAN+rVV10": -0.75, "rev-vdW-DF2": -0.71, "RPBE-D3": -0.72}, "agreement": "The 3 functionals agree on the sign. They span 0.04 eV, or 5% of r²SCAN+rVV10's value.", "log10_of_the_desorption_rate_per_s": {"about": "Only an estimate, which takes the binding energy for the barrier. Its prefactor of 1e16 per second is assumed, and could be off by two or three powers of ten. Each 0.1 eV of error in the energy is about another, and r²SCAN+rVV10 mostly binds too strongly, so the true rate is probably higher, and may lie outside the range. A reaction may come first.", "150 °C": {"r²SCAN+rVV10": 7, "range_over_the_functionals": [7, 8]}, "300 °C": {"r²SCAN+rVV10": 9, "range_over_the_functionals": [9, 10]}}, "in_r²SCAN+rVV10": {"geometry": {"about": "A bond here is a distance within 0.4 Å of the sum of two covalent radii, or 0.3 Å with H.", "binding": "No atom of it is within bonding distance of the surface, and it has no ordinary hydrogen bond.", "pair_that_comes_nearest_to_a_bond_ang": {"adsorbate H to surface C": 2.79}, "height_of_its_lowest_O_over_the_outermost_C_ang": 2.98, "largest_move_in_the_slab_but_for_H_ang": {"C": 0.02}, "shortest_distance_to_its_periodic_images_ang": 4.7}, "parts_of_the_energy_eV": {"straining_the_slab": 0.0, "straining_the_adsorbate": 0.08, "between_its_periodic_images_without_the_slab": -0.01, "joining_the_two_in_those_shapes": -0.82}, "rVV10's_term_within_the_whole_eV": -0.55, "bader_charges_e": {"net_on_the_adsorbate's_atoms": -0.01}, "dipole_of_the_free_adsorbate_debye": 0.01, "work_function_clean_and_covered_eV": [4.27, 3.87], "other_relaxed_structures": [{"binding": "No atom of it is within bonding distance of the surface, and it has no ordinary hydrogen bond.", "energy_from_the_same_zero_eV": -0.72}, {"binding": "No atom of it is within bonding distance of the surface, and it has no ordinary hydrogen bond.", "energy_from_the_same_zero_eV": -0.69}], "structure": {"about": "In Å, from the slab's nearest atom, with z along the outward normal.", "cell_ang": [[12.274, 0.0, 0.0], [-6.137, 10.629, 0.0], [0.0, 0.0, 24.0]], "adsorbate": ["Si -0.22 4.21 3.78", "C 3.71 4.26 3.46", "C 2.36 4.94 3.44", "O 1.34 3.94 3.44", "H 3.80 3.57 2.63", "H 3.84 3.70 4.39", "H 4.51 5.00 3.38", "H 2.25 5.57 2.55", "H 2.25 5.60 4.31", "C -1.74 7.80 3.48", "C -1.85 6.30 3.46", "O -0.55 5.73 3.30", "H -2.73 8.26 3.51", "H -1.18 8.13 4.35", "H -1.22 8.15 2.59", "H -2.31 5.93 4.39", "H -2.48 5.96 2.63", "C -0.40 0.95 3.57", "C -1.58 1.89 3.44", "O -1.20 3.18 2.99", "H 0.16 0.91 2.63", "H 0.28 1.29 4.35", "H -0.74 -0.05 3.82", "H -2.29 1.51 2.69", "H -2.11 1.98 4.39", "C 0.15 5.87 6.72", "C 0.33 4.40 6.42", "O -0.53 3.97 5.36", "H -0.88 6.09 6.98", "H 0.79 6.17 7.55", "H 0.42 6.48 5.85", "H 1.37 4.17 6.16", "H 0.07 3.80 7.29"], "nearest_atoms_of_the_slab": ["C 0.00 0.00 0.00", "C -1.23 9.21 0.00", "C 1.23 4.96 0.01", "C 1.23 0.71 0.00", "C 1.23 6.38 0.01", "C -2.45 7.09 -0.01", "C 2.45 4.25 0.01", "C 0.00 8.50 0.01", "C -2.45 8.50 0.00", "C -3.68 6.38 0.00", "C 4.91 4.25 0.01", "C 4.91 2.83 0.02", "C -1.23 6.38 0.00", "C 2.45 7.09 0.02", "C 3.68 4.96 0.01", "C -1.23 2.13 0.00", "C -1.23 0.71 0.00", "C 3.68 2.13 0.01", "C -2.45 2.83 0.01", "C 3.68 6.38 0.02", "C 2.45 2.83 0.01", "C -3.68 4.96 0.01", "C 0.00 7.09 0.01", "C -1.23 4.96 0.00", "C -3.68 2.13 0.02", "C -2.45 0.00 0.01", "C 1.23 2.13 0.00", "C -3.68 0.71 0.02"]}}, "orbital_levels_from_the_vacuum_eV": {"about": "An empty level within 1.2 eV of the vacuum is left out.", "r²SCAN+rVV10": {"free_adsorbate": {"highest_filled": -6.66}}}, "runs_below": "They are those on the slab with its adsorbate, and any that ran out of memory. The references' had like inputs, and are left out with their warnings. The first steps were stopped after six on purpose, which the DFT code can call a failure.", "run_times": ["run in the DFT code that needed more memory: 47 s on 8 vCPUs (AMD EPYC).", "relaxations with a learned potential, and not DFT (83 atoms): 37 s on one shared H100.", "search for poses with the learned potential PET-MAD-S 1.6.0 and D3 (83 atoms): 980 s on 16 vCPUs (Intel Xeon).", "r²SCAN+rVV10 first steps from several poses in the DFT code, 3 runs (83 atoms): 294 to 1,689 s each on 8 vCPUs (AMD EPYC, Intel Xeon).", "r²SCAN+rVV10 relaxation, 3 runs (83 atoms): 42 to 187 s each on 8 vCPUs (AMD EPYC).", "r²SCAN+rVV10 single point, 4 runs (83 atoms): 45 to 89 s each on 8 vCPUs (AMD EPYC).", "rev-vdW-DF2 and RPBE single points (83 atoms): 50 s on 8 vCPUs (AMD EPYC)."]}